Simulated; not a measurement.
{"formula": "CuNb4C2S4", "space_group": "P3m1", "property": "Bader charges", "method": {"name": "r²SCAN+rVV10, with Bader's analysis of the density", "program": "our DFT code", "known_error": "In our tests on over 100 crystals, our DFT code's and VASP's mean charges of an element differed by 0.01 e in the median, and by about 0.3 e at most, in perchlorates, where our DFT code's match a calculation with all the electrons."}, "notes": ["Sites are numbered by element in the order of the structure's list, and are given only where an element's atoms differ by 0.05 e or more.", "A Bader charge is not an oxidation state: in a salt it's usually smaller, and in an alloy it also counts how the atoms share the space.", "Our own script averages the atoms' charges, and gives any maximum of the density on a bond between two like atoms of a non-metal or metalloid to those atoms.", "Electrons between the atoms, as in an electride, count as an atom's unless the density has a maximum there."], "values": {"mean_charges_e": {"Cu": 0.56, "Nb": 1.75, "C": -1.9, "S": -0.94}, "charges_of_unlike_sites_e": {"Nb1": 1.66, "Nb2": 1.8, "Nb3": 1.8, "Nb4": 1.74, "S1": -0.86, "S2": -0.97, "S3": -1.07, "S4": -0.86}, "mean_basin_volumes_Å3": {"Cu": 12.4, "Nb": 11.6, "C": 12.0, "S": 21.2}}, "structure": {"cell": {"a": 3.312, "c": 17.659}, "sites": [["Cu", "1a", 0, 0, 0], ["Nb", "1a", 0, 0, 0.1705], ["Nb", "1a", 0, 0, 0.6527], ["Nb", "1b", "1/3", "2/3", 0.3008], ["Nb", "1b", "1/3", "2/3", 0.7846], ["C", "1c", "2/3", "1/3", 0.234], ["C", "1c", "2/3", "1/3", 0.7194], ["S", "1a", 0, 0, 0.3912], ["S", "1a", 0, 0, 0.8773], ["S", "1b", "1/3", "2/3", 0.0718], ["S", "1b", "1/3", "2/3", 0.562]], "relaxed_in": "r²SCAN+rVV10", "starting_structure": "a calculated one from the Materials Project"}, "ground_state": {"method": "r²SCAN+rVV10", "program": "our DFT code", "energy_above_hull_meV_per_atom": 35, "magnetic_order": "none"}, "run_times": {"this_property": ["Our DFT code, r²SCAN+rVV10 single point with Bader charges (11 atoms, 576 k-points): 15 s on 16 vCPUs (AMD EPYC)."]}}